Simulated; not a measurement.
{"property": "core-level binding energies and their shifts (XPS)", "molecule": "ethylenediamine", "molecule_name": "ethylenediamine", "structure_from": "One conformer of a single free molecule, which r²SCAN+rVV10 in our DFT code relaxed from the learned potential OrbMol's. Some such vapours are largely dimers, and some of these compounds may never have been made.", "definition": "A binding energy is the energy that takes one electron out of that atom's core shell, with the other electrons relaxed and the nuclei held, as in the main line of an X-ray photoelectron spectrum (XPS). It counts from the vacuum level. A shift is this line less the other, so that a positive one is a higher binding energy. Its initial-state part is the change in the depth of the shell's Kohn–Sham level without a hole, and its final-state part is the rest, which is negative where the hole is better screened. Satellites, multiplets and vibrations are left out.", "method": "Plane-wave PAW DFT in VASP 6.6.1, in r²SCAN, HSE06, RPBE and PBEsol, all on that one structure, with a cutoff of 450 eV, real-space projectors, Gaussian smearing of 0.05 eV and a cube 15 Å wide, with the Coulomb kernel cut off. The PAW files are N_GW, C and H. Each energy is the difference of two self-consistent total energies, with and without the hole (ΔSCF). The hole is spherical and has no spin, and the rest of the core is frozen. The runs have no spin. The electron leaves the molecule. With a hole the bands' fillings are held, with few or no empty bands, so VASP's warnings of too few bands and of their order are expected. The energy is minimised until a step gains under 3 meV, or for at most 40 steps (twice, if those still gain over 30), in PBEsol from the ground state's orbitals, and then in each other functional from the last one's. That aims at the state which grows out of the ground state, though where the hole pulls an empty level down, electrons can drift into it. Charges are Bader's, from critic2, and count the hole's own. They're only a rough guide to a shift, since a hole makes its atom's basin swell, and the border between two atoms of one element moves easily.", "scale": "The calculation gives only differences, so each functional is made to match one measured line of each element, which no shift depends on: N 1s at 405.52 eV in NH3 gas (as given by Jana and Herbert, 2023); C 1s at 290.84 eV in CH4 gas (as given by Wang and Chong, 2025).", "known_errors": "Our lab check was on free molecules. r²SCAN missed 90 measured shifts between two gases or two atoms of one by 0.14 eV on average, or 7% of their mean size (HSE06 by 0.16 eV, RPBE by 0.21 eV and PBEsol by 0.17 eV), and by 0.8 at most, and had the right sign in 86 of the 86 of 0.2 eV or more. That met our own marks. On the molecules by which we chose the PAW files, r²SCAN's shifts differed on average from those of all-electron PySCF, whose whole core relaxes, by 0.04 eV for N (1%; 8 molecules; 0.02 eV in the final-state part alone) and 0.05 eV for C (1%; 10 molecules; 0.03 eV in the final-state part alone). A line also depends on its structure: bonds 0.02 Å shorter moved one molecule's Hf 4f by 0.22 eV.", "second_code": "PySCF repeated the shifts on the same structures, also with a spherical hole that has no spin, but always in the line's own shell, and with the whole core relaxed. Its r²SCAN has all electrons, scalar relativity (X2C), and Dyall's triple-zeta basis, with its core functions on the hole's atom. That missed 84 of our check's measured shifts by 0.14 eV on average, or 7%, where VASP's r²SCAN missed them by 0.13. Its CCSD(T) correlates the valence of a Hartree–Fock state, in which our own script holds the hole as a fixed potential. It has no relativity, and def2-TZVP, which is uncontracted on the hole's atom. That missed 59 of our check's measured shifts by 0.07 eV on average, or 3%, where VASP's r²SCAN missed them by 0.10.", "lines": [{"line": "N 1s", "atom": "N1", "which_is": "N bonded to 2 H and C", "atoms_like_it_with_itself": 1, "bond_lengths_ang": {"H": [1.01, 1.01], "C": [1.46]}, "binding_energy_eV": {"r²SCAN": 404.51, "HSE06": 404.53, "RPBE": 404.47, "PBEsol": 404.55}, "shifts": [{"from": "free NH3's N bonded to 3 H", "eV": {"r²SCAN": -1.01, "HSE06": -0.99, "RPBE": -1.05, "PBEsol": -0.97}, "initial-state_part_in_r²SCAN_eV": -0.28, "final-state_part_in_r²SCAN_eV": -0.73}], "that_shift_in_PySCF": {"eV": {"r²SCAN": -1.0, "CCSD(T)": -0.97}}, "in_r²SCAN": {"bader_charge_without_and_with_the_hole_e": [-1.19, -1.2]}}, {"line": "N 1s", "atom": "N2", "which_is": "N bonded to 2 H and C", "atoms_like_it_with_itself": 1, "bond_lengths_ang": {"H": [1.01, 1.01], "C": [1.47]}, "binding_energy_eV": {"r²SCAN": 404.97, "HSE06": 404.98, "RPBE": 404.93, "PBEsol": 405.02}, "shifts": [{"from": "free NH3's N bonded to 3 H", "eV": {"r²SCAN": -0.55, "HSE06": -0.54, "RPBE": -0.59, "PBEsol": -0.5}, "initial-state_part_in_r²SCAN_eV": 0.16, "final-state_part_in_r²SCAN_eV": -0.71}], "that_shift_in_PySCF": {"eV": {"r²SCAN": -0.55, "CCSD(T)": -0.5}}, "in_r²SCAN": {"bader_charge_without_and_with_the_hole_e": [-1.18, -1.2]}}, {"line": "C 1s", "atom": "C3", "which_is": "C bonded to 2 H, N and C", "atoms_like_it_with_itself": 2, "bond_lengths_ang": {"H": [1.09, 1.1], "N": [1.46], "C": [1.52]}, "binding_energy_eV": {"r²SCAN": 291.3, "HSE06": 291.33, "RPBE": 291.25, "PBEsol": 291.35}, "shifts": [{"from": "free CH4's C bonded to 4 H", "eV": {"r²SCAN": 0.46, "HSE06": 0.49, "RPBE": 0.41, "PBEsol": 0.51}, "initial-state_part_in_r²SCAN_eV": 1.04, "final-state_part_in_r²SCAN_eV": -0.58}], "that_shift_in_PySCF": {"eV": {"r²SCAN": 0.44, "CCSD(T)": 0.42}}, "in_r²SCAN": {"bader_charge_without_and_with_the_hole_e": [0.4, -0.75], "range_of_the_like_atoms'_initial-state_shifts_from_this_one_eV": [0.0, 0.09]}}], "agreement_of_the_functionals": {"shifts_whose_sign_they_agree_on": 3, "shifts_whose_sign_they_disagree_on": 0, "their_mean_span": "0.09 eV, or 13% of the shifts' mean size"}, "structure": {"about": "In Å. The atoms with lines are numbered.", "atoms": ["N1 0.00 0.00 0.00", "N2 -2.12 -0.64 1.85", "C3 -0.88 -1.15 -0.19", "C -2.24 -0.84 0.40", "H -0.01 0.25 0.98", "H 0.95 -0.23 -0.24", "H -0.98 -1.35 -1.26", "H -0.50 -2.08 0.28", "H -2.94 -1.65 0.13", "H -2.61 0.08 -0.04", "H -2.97 -0.24 2.23", "H -1.98 -1.52 2.32"]}, "run_times": ["a molecule's ground state and core hole in PySCF, in r²SCAN, 3 runs (12 atoms): 79 to 139 s each on 16 vCPUs (AMD EPYC, Intel Xeon).", "a molecule's ground state and core hole in PySCF, in CCSD(T), 3 runs (12 atoms): 186 to 244 s each on 16 vCPUs (AMD EPYC, Intel Xeon)."]}